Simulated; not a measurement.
{"step": "SiH4* → SiH3* + H*", "covered_by": "Cl*, 6 in the cell, or 5.3 a nm²", "face": "Mo(110)", "about": "Part of a network of reactions for the thermal atomic layer deposition of Mo on itself. The slab was cut from the crystal at rev-vdW-DF2's lattice (a = 3.149 Å), and is 6.7 Å thick, with its lowest 50% of atoms held. In rev-vdW-DF2's tests of this slab with Cl, CO and an adatom, a finer k-mesh than the energies' moved an energy of adsorption by up to 0.03 eV (1.5%), a wider cell (where the site was the same) by 0.02 eV (0.8%), and more held layers by 0.02 eV (0.9%), where the percentages are of those energies' mean size. ", "method": "Plane-wave PAW DFT in our DFT code. rev-vdW-DF2 made the structures and vibrations, from starts that learned potentials proposed, and r²SCAN+rVV10, optB88-vdW and RPBE are single points on those structures. optB88-vdW is close kin to rev-vdW-DF2, so their agreement shows little. RPBE has no dispersion, so it binds large fragments too weakly, to the slab and to each other. A star marks what is adsorbed. Energies are electronic, with no zero-point energy unless they say so. PET-MAD ran with D3 dispersion. The slab is Mo64, with its lowest 32 atoms held, in a cell of 1.12 nm² by 22.5 Å, with a dipole correction. Its k-mesh is 2×2 shifted for structures and 3×3 for energies, which are extrapolated from a Gaussian smearing of 0.2 eV. Each energy had a search for lower electronic states. rev-vdW-DF2's also tested for a magnet, and the other methods have spin only where it found one. In a bond or a structure the slab's atoms are marked (s) and the layer's (l), and z is from the slab's highest atom under the layer alone. Atoms count as bonded within 1.22 times the sum of their covalent radii plus 0.1 Å, and hollows of different stacking aren't told apart. Wavenumbers are with the slab held still, so by the reduced mass the stretch of a bond to one of its atoms is too low, by up to about half where that atom is much the lighter. The layer is held still too, so the stretch of a heavy atom's bond to one of its light atoms can be several times too low. The layer's copies are spectators, and whatever the equation names is added to them. Every structure has that same count, which stay whole on the slab but are arranged anew, and its energy is taken against the layer alone, as its own search arranged it, which needn't be the lowest way. What is added can squeeze the spectators into the rest of a small cell, which can cost more than on a wide face at this coverage. Only a metal atom that is added, bare or in a complex, may bond to spectators, and not if one of its ligands is their like. Any other bond to one counts as another species, and so as another step. Whether such a layer would form, or last at a process's temperature, isn't tested here. Each reactant and product is at its lowest found, in a cell of its own with the whole layer. But SiH4* was sought by landing the free molecule, so a lower form may lie behind a barrier. A path may pass through such a form, and the values still count from the given one.", "the_layer_alone_in_rev-vdW-DF2": {"copies_by_their_bonds": {"Cl to 3 Mo": 6}}, "search": "The learned potential PET-MAD began 18 scans and 40 guesses with the bonds half made, tried tops in 64 further arrangements of the spectators, and refined the lowest. DFT tried 3 of its lowest paths, and a lower one may exist. Moves between sites, of the spectators too, are taken to be faster than the step.", "known_errors": ["Against 15 barriers of small molecules on Ru, Rh, Ir and NiAl, derived from measurements (three are those of functionals that match molecular beams, one of them RPBE), the mean absolute error was 0.41 eV (46% of the mean size) in rev-vdW-DF2, 0.50 (55%) in r²SCAN+rVV10, 0.35 (39%) in optB88-vdW and 0.16 (18%) in RPBE. On average rev-vdW-DF2 put the 7 from the gas 0.56 eV (77%) too low, the 5 splittings on the surface 0.29 eV (31%) too low and the 3 recombinations 0.28 eV (22%) too high. In rev-vdW-DF2, 29 differences between them of over 0.2 eV (0.87 on average) were 58% off, and 86% had the right sign. So rev-vdW-DF2 missed our pass mark (0.2 eV and 25%, with differences under 50% off and 85% right in sign). RPBE met it. Trends between faces are barely tested. No measured case had a halogen, a precursor or a large ligand, or was on Mo or a silicide.", "That check is of clean faces. Among spectators only two values were checked, water's binding among O on Ru and CO's barrier to burning among O on Rh (with 0.44 of a layer, against the measured 0.5), and the mean absolute error was 0.18 eV (20% of the mean size) in rev-vdW-DF2, 0.33 (37%) in r²SCAN+rVV10, 0.18 (21%) in optB88-vdW and 0.27 (30%) in RPBE. These are too few for a pass.", "A lower arrangement may exist. A fragment that is no step's reactant has seldom had such a start.", "Of 161 random states and tops on covered faces, a search twice as long from another seed found one lower by over 0.1 eV for 29 (18%), by 1.12 eV at most, and only a higher one for 25. It found one for 1 of the 2 that had none.", "In 14 random cases with no spin in the narrower cells, VASP's r²SCAN+rVV10 gave the saddles' heights over their two ends within 0.008 eV of this program's on average (1.0% of their mean size), and 0.04 eV at worst."], "outcome": "The top is a saddle that was converged on DFT's forces, with a negative curvature along its mode. DFT relaxations from its two sides gave the structures before and after it. Those could stop at 0.05 eV/Å, so either may be a shelf and no true minimum.", "top_above_the_reactants_eV": {"covered": {"rev-vdW-DF2": 0.04, "r²SCAN+rVV10": 0.05, "optB88-vdW": 0.05, "RPBE": 0.04, "range": "0.01 eV, of values near zero (0.01 eV without RPBE)"}, "clean": {"rev-vdW-DF2": 0.0, "r²SCAN+rVV10": 0.0, "optB88-vdW": 0.0, "RPBE": 0.0}}, "top_above_the_free_molecule_eV": {"covered": {"rev-vdW-DF2": -1.61, "r²SCAN+rVV10": -1.95, "optB88-vdW": -1.38, "RPBE": -0.79, "range": "1.16 eV, 81% of their mean size (0.57 eV without RPBE)", "signs": "agree"}, "clean": {"rev-vdW-DF2": -2.45, "r²SCAN+rVV10": -2.78, "optB88-vdW": -2.26, "RPBE": -1.83}}, "top_above_the_products_eV": {"covered": {"rev-vdW-DF2": 0.56, "r²SCAN+rVV10": 0.58, "optB88-vdW": 0.52, "RPBE": 0.57, "range": "0.06 eV, 11% of their mean size (0.06 eV without RPBE)"}, "clean": {"rev-vdW-DF2": 0.37, "r²SCAN+rVV10": 0.4, "optB88-vdW": 0.36, "RPBE": 0.36}}, "reaction_energy_eV": {"covered": {"rev-vdW-DF2": -0.51, "r²SCAN+rVV10": -0.54, "optB88-vdW": -0.47, "RPBE": -0.53, "range": "0.07 eV, 14% of their mean size (0.07 eV without RPBE)", "signs": "agree"}, "clean": {"rev-vdW-DF2": -0.37, "r²SCAN+rVV10": -0.39, "optB88-vdW": -0.36, "RPBE": -0.36}}, "rise_of_the_top_from_the_clean_face_eV": {"rev-vdW-DF2": 0.84, "r²SCAN+rVV10": 0.83, "optB88-vdW": 0.88, "RPBE": 1.04, "range": "0.21 eV, 23% of their mean size (0.05 eV without RPBE)", "signs": "agree"}, "entrance": "PET-MAD pressed the molecule through the layer onto the slab and lifted it off in several ways, and DFT relaxed only the highest point of the lowest one or two, with the height of its centre held and springs that keep its bonds from stretching far, which can raise it. A point whose layer then moved by over 0.8 Å is passed over, so the easiest way in may be lower. It lay 4.6 Å from the slab, and at -0.14 eV against the free molecule in rev-vdW-DF2. So no clear barrier over the gas was seen, but the potential may hide one further in.", "rates": {"about": "By transition-state theory, at kT/h over the highest in free energy of the top and the two sides, with no tunnelling, diffusion or count of equivalent paths. Where two fragments meet, a constant is per site, and is to be multiplied by both coverages. The adsorbate's atoms vibrate harmonically on a rigid slab, with imaginary modes and those under 50 cm⁻¹ raised to that, which understates the entropy of what is loosely bound. They leave out the layer's own vibrations and the entropy of its arrangements.", "°C": [200, 300, 400], "forward": {"rev-vdW-DF2_zero_point_change_to_the_top_eV": -0.05, "rev-vdW-DF2_prefactor_over_the_top_at_300_°C_per_s": "8.7e+12", "log10_rate_constant_per_s": {"rev-vdW-DF2": [12.9, 13.0, 13.0], "r²SCAN+rVV10": [12.9, 13.0, 13.0], "optB88-vdW": [12.8, 12.9, 13.0], "RPBE": [13.0, 13.0, 13.0], "range": [0.2, 0.1, 0.0], "range_without_RPBE": [0.1, 0.1, 0.0]}}, "backward": {"rev-vdW-DF2_zero_point_change_to_the_top_eV": 0.0, "rev-vdW-DF2_prefactor_over_the_top_at_300_°C_per_s": "4.4e+12", "log10_rate_constant_per_s": {"rev-vdW-DF2": [6.7, 7.8, 8.5], "r²SCAN+rVV10": [6.5, 7.6, 8.3], "optB88-vdW": [7.1, 8.1, 8.8], "RPBE": [6.6, 7.7, 8.4], "range": [0.6, 0.5, 0.5], "range_without_RPBE": [0.6, 0.5, 0.5]}}, "from_the_gas": {"about": "Of an ideal gas that is trapped at every collision, and then either leaves or takes this step, on 15 sites a nm². It assumes a free way to where the path begins, which may be a ready hole in the layer, so the real chance may be orders of magnitude lower.", "collisions_per_site_and_s_at_10_Pa": [14000.0, 13000.0, 12000.0], "log10_chance_per_collision_if_the_way_in_is_free": {"rev-vdW-DF2": [0.0, 0.0, 0.0], "r²SCAN+rVV10": [0.0, 0.0, 0.0], "optB88-vdW": [0.0, 0.0, 0.0], "RPBE": [0.0, 0.0, 0.0], "range": [0.0, 0.0, 0.0], "range_without_RPBE": [0.0, 0.0, 0.0]}}}, "in_rev-vdW-DF2": {"apart": {"SiH4*": "Si to 3 Mo; H to 1 Mo (×3)", "H*": "H to 3 Mo", "SiH3*": "Si to 4 Mo; H to 1 Mo (×2)"}, "along_the_path": {"before": {"eV_against_the_top_on_the_structures_mesh": -0.04, "parting_Si1–H2_Å": 1.75, "bonded": "Si to 3 Mo; H to 1 Mo (×3)"}, "top": {"eV_against_the_top_on_the_structures_mesh": 0.0, "parting_Si1–H2_Å": 2.04, "bonded": "Si to 3 Mo; H to 1 Mo (×3)"}, "after": {"eV_against_the_top_on_the_structures_mesh": -0.31, "parting_Si1–H2_Å": 3.25, "bonded": "Si to 3 Mo; H to 3 Mo; H to 1 Mo (×2)"}}, "at_the_top": {"bonds_to_the_slab_Å": {"Si1–Mo(s)": [2.48, 2.54, 2.58], "H2–Mo(s)": [1.78], "H4–Mo(s)": [1.84], "H5–Mo(s)": [1.86]}, "own_bonds_Å": {"Si1–H3": 1.49, "Si1–H4": 1.71, "Si1–H5": 1.73}, "bader_charge_e": -0.64, "bader_charges_e": {"Si1": 1.35, "H2": -0.33, "H3": -0.62, "H4": -0.53, "H5": -0.51}, "work_function_eV": {"the_layer_alone": 4.61, "with_it": 4.62}, "wavenumbers_cm-1": "456i 170 221 352 419 471 533 585 657 1006 1131 1421 1483 1674 2155", "to_the_nearest_spectators_Å": ["H2–Cl(l) 2.78", "H2–Cl(l) 3.28", "H4–Cl(l) 3.37"], "structure_Å": "Si1 0.00 0.00 1.77; H2 1.77 1.00 1.57; H3 0.22 -0.01 3.24; H4 -0.63 -1.58 1.73; H5 -1.50 0.85 1.81; Mo(s) -0.51 -1.63 -0.11; Mo(s) -1.54 0.97 -0.05; Mo(s) 1.23 1.00 -0.13; Cl(l) 3.67 -1.00 1.89; Cl(l) 2.03 4.26 1.85; Cl(l) -3.65 -3.10 1.85"}}, "notes": ["The clean face's top is no saddle."], "doubts": ["Some of these results are doubtful; see the notes after them."], "notes_on_the_results": {"doubts": ["On PET-MAD 28 of 56 starts of SiH4* broke up, so it may split where it reaches the slab, as most of those starts put it in a ready hole in the layer. Its state is only the lowest that stayed whole.", "In rev-vdW-DF2 1 of 2 starts of SiH4* on the clean face didn't stay as they were. The lowest of those became SiH3* + H*, 0.32 eV below the given state, which may be short-lived.", "On PET-MAD 29 of 32 starts of SiH4* on the clean face broke up, so it may split as it lands. Its state is only the lowest that stayed whole."]}, "run_times": ["a search for a fragment's layers with the learned potential PET-MAD (80 atoms): 1,005 s on 16 vCPUs (AMD EPYC).", "anneals by molecular dynamics, and relaxations with a learned potential, and not DFT (70 atoms): 75 s on one shared H100.", "relaxations with a learned potential, and not DFT (70 atoms): 1 s on one shared H100.", "rev-vdW-DF2 relaxation of a slab in our DFT code, 5 runs (70 atoms): 36 to 66 s each on 16 vCPUs (AMD EPYC, Intel Xeon).", "rev-vdW-DF2 single point on a slab in our DFT code, with a search for lower electronic states, 3 runs (70 to 75 atoms): 20 to 239 s each on 16 vCPUs (AMD EPYC).", "a search for a fragment's poses with the learned potential PET-MAD (69 atoms): 153 s on 16 vCPUs (AMD EPYC).", "a search for a step's saddles with the learned potential PET-MAD, 2 runs (69 to 75 atoms): 436 to 447 s each on 16 vCPUs (AMD EPYC).", "a search for a fragment's poses among spectators with the learned potential PET-MAD (75 atoms): 320 s on 16 vCPUs (AMD EPYC).", "rev-vdW-DF2 search for a saddle and its ends in our DFT code, with the learned potential PET-MAD choosing the steps (75 atoms): 444 s on 16 vCPUs (AMD EPYC).", "r²SCAN+rVV10 single point on a slab in our DFT code, with a search for lower electronic states, 2 runs (70 to 75 atoms): 107 to 119 s each on 16 vCPUs (AMD EPYC).", "optB88-vdW single point on a slab in our DFT code, with a search for lower electronic states, 2 runs (70 to 75 atoms): 40 to 63 s each on 16 vCPUs (AMD EPYC).", "RPBE single point on a slab in our DFT code, with a search for lower electronic states, 2 runs (70 to 75 atoms): 29 to 42 s each on 16 vCPUs (AMD EPYC).", "rev-vdW-DF2 force constants of an adsorbate by finite differences in our DFT code (75 atoms): 325 s on 16 vCPUs (AMD EPYC)."]}